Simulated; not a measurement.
{"formula": "Ta3Mo2Fe", "space_group": "P4/mmm", "property": "magnetic moments under pressure", "method": {"name": "r²SCAN, from cells of slightly less and more volume with the shape and atoms relaxed, at 0 K", "program": "dft", "known_error": "In our tests of r²SCAN on three strongly magnetic metals, the net moment's fall with pressure was within 12% of the measured one in two of them, but three times too small in YFe₂, and in 29 crystals whose d ln m/d ln V was 1 or more, another meta-GGA found no magnetic order in half, and typically differed by a factor of two in the rest."}, "notes": ["The values leave out spin–orbit coupling.", "The remaining notes are on the crystal's structure and ground state.", "r²SCAN puts the magnetic metals Cr, Fe and Co too low in energy beside many of their compounds, so one that has been made can seem unstable, most of all where that element is among its competing phases.", "r²SCAN can give a metal moments that are too large, or that the real one lacks, and can choose the wrong order."], "values": {"log_moment_slope_with_log_volume": 3.12, "hydrostatic_bulk_modulus_GPa": 224}, "structure": {"cell": {"a": 3.187, "c": 9.431}, "sites": [["Ta", "1a", 0, 0, 0], ["Ta", "2g", 0, 0, 0.34], ["Mo", "2h", 0.5, 0.5, 0.1726], ["Fe", "1d", 0.5, 0.5, 0.5]], "relaxed_in": "r²SCAN", "starting_structure": "a calculated one from the Alexandria database"}, "ground_state": {"method": "r²SCAN", "program": "dft", "energy_above_hull_meV_per_atom": 34, "magnetic_order": "antiferromagnetic"}, "notes_on_the_results": {"notes": ["With 2% less and more volume (steps of 0.02 in ln V), and the shape and atoms relaxed, in the same magnetic order, the pressure changes by +4.68 and −4.28 GPa, which is a bulk modulus of 224 GPa. Each 1% of volume changes a by 0.35% and c by 0.31%.", "The integral of the spin density's size, which is 0.50 μB per atom, changes by −6.06% when squeezed and by +6.41% when stretched, so d ln m/d ln V is 3.12."]}, "run_times": {"this_property": ["r²SCAN relaxation in a fixed cell, 5 runs (12 atoms, 484 k-points, spin-polarised): from 34 s (2 steps) to 58 s (3 steps) on 16 vCPUs, summing to 3.9 min."]}}